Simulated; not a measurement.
{"material": "amorphous In₃₈Al₂₅Zn₁₉Sn₁₈ oxide", "family": "amorphous oxide semiconductors", "design": {"base": "In", "second": "Sn", "second_percent": 18, "third": "Zn", "third_percent": 19, "fourth": "Al", "fourth_percent": 25}, "nominal_atomic_percent": {"Al": 10.02, "In": 15.23, "O": 59.92, "Sn": 7.21, "Zn": 7.62}, "method": "One cell of this glass, which learned potentials quenched from the melt and DFT then relaxed. One cell's values scatter about the glass's. Springs kept the hot anions from pairing. So fast a quench leaves more disorder than a real glass has, and the composition may really crystallise or unmix. VASP then calculated the cells in r²SCAN+rVV10 at one k-point, without spin. A cell counts as relaxed if no force is over 0.15 eV/Å. A learned potential proposes how the ions follow a strain or a field, and directions in which it slides are pinned. That can leave one cell's modulus a fifth too high. The moduli are Voigt's averages, an upper bound. Neighbours are counted within 1.32 times the cation's usual distance to its three nearest anions, and their means are over the cations. The mean bond length averages each kind of bond's median. The formation energy is from the elements' crystals and molecules, whose runs had their own cutoff and k-meshes, with no correction. The electrons' responses are plain r²SCAN's. ε∞ is from our DFT code, by perturbation theory on a 3×3×3 mesh, with the cells as VASP had relaxed them. The ions' part of κ is VASP's, with Born charges from a finite field at one k-point. The spectrum is VASP's, of independent electrons on a 3×3×3 mesh, with the empty bands raised by HSE06's shift. Tauc's line is fitted where α is 30,000 to 200,000 per cm, and no gap is given where it ends well below the cells' lowest transitions. The index is at 633 nm, from our DFT code's ε∞, with that spectrum's dispersion.", "check_against_measurements": {"summary": "Against measurements on dense films and bulk glasses of oxides and oxynitrides, this method's mean error, and its root-mean-square error in a change, were: density 1% low and 5% (45 cases); Young's modulus 18% low and 21% (29 cases); index 1% high and 3% (34 cases); dielectric constant κ 3% low and 37% (76 cases); Tauc gap 13% low and 23% (31 cases, and 1 with no value). Over amorphous materials of all sorts, they were 1% high and 2% for 50 bond lengths, and 1% high and 13% for 53 coordination numbers. No formation energy or thermal conductivity was compared. Those cases had ε∞ from VASP's finite field at one k-point, so the index and κ with our DFT code's ε∞ haven't been compared with measurements.", "properties": {"density": {"bar": "met", "least_change_taken_as_resolved": "12%"}, "Young's modulus": {"bar": "missed, with an error in a change of 21% (23% among films), against a bar of 11% and 64% for predicting no change", "least_change_taken_as_resolved": "26%"}, "refractive index": {"bar": "missed, with an error in a change of 4.1% among films, against a bar of 3.5% and 19% for predicting no change", "least_change_taken_as_resolved": "7%"}, "dielectric constant κ": {"bar": "missed, with an error in a change of 37% (45% among films), against a bar of 15% and 90% for predicting no change", "least_change_taken_as_resolved": "57%"}, "mean bond length": {"bar": "missed, with an error in a change of 2.7% among films, against a bar of 2% and 22% for predicting no change", "least_change_taken_as_resolved": "4%"}, "mean coordination number": {"bar": "missed, with an error in a change of 13% (15% among films), against a bar of 10% and 69% for predicting no change", "least_change_taken_as_resolved": "17%"}}}, "atoms_in_the_cell": {"Al": 10, "In": 16, "O": 61, "Sn": 7, "Zn": 8}, "density_g_per_cm3": 5.923, "youngs_modulus_gpa": 127.43, "mean_coordination": 5.244, "mean_bond_length_angstrom": 2.039, "formation_energy_ev_per_atom": -2.112, "static_dielectric_constant": 14.932, "refractive_index": 2.037, "bulk_modulus_gpa": 119.992, "shear_modulus_gpa": 48.159, "electronic_dielectric_constant": 3.98, "hse06_gap_between_levels_at_gamma_ev": 2.579, "failures": [], "structure_from_the_learned_potential": {"cubic_cell_side_angstrom": 10.768, "positions_angstrom": {"Al": [[6.372, 8.483, 9.691], [7.463, 8.651, 7.085], [4.546, 10.447, 0.443], [1.244, 4.617, 9.075], [4.015, 4.954, 1.893], [2.256, 8.764, 1.637], [8.46, 7.533, 1.038], [6.909, 3.085, 5.083], [3.453, 6.797, 10.048], [9.139, 4.303, 9.971]], "In": [[2.748, 9.797, 5.273], [2.998, 2.652, 0.017], [9.754, 7.016, 8.622], [10.311, 4.228, 5.882], [4.654, 0.416, 7.879], [10.579, 9.658, 2.87], [6.599, 2.504, 9.605], [8.568, 1.695, 7.268], [7.081, 5.116, 7.354], [7.792, 7.388, 4.33], [1.212, 3.64, 2.876], [1.428, 1.625, 7.6], [6.26, 0.061, 4.783], [1.899, 9.389, 9.091], [3.791, 3.389, 5.013], [4.173, 4.087, 8.018]], "O": [[1.383, 1.896, 1.285], [3.668, 10.425, 9.686], [7.269, 9.164, 5.364], [8.906, 10.333, 7.137], [8.98, 7.636, 6.634], [7.945, 8.464, 8.87], [4.316, 6.328, 0.869], [5.279, 3.906, 1.225], [4.428, 2.284, 9.277], [9.771, 8.244, 4.162], [2.54, 4.223, 1.347], [10.057, 3.187, 3.701], [4.198, 1.238, 1.33], [3.994, 9.116, 1.428], [8.571, 9.072, 1.879], [2.893, 5.205, 9.412], [5.39, 2.238, 4.199], [0.52, 5.394, 7.617], [9.286, 5.668, 4.615], [7.806, 1.482, 5.168], [1.182, 7.644, 2.521], [9.813, 7.422, 10.726], [9.033, 0.208, 10.422], [1.255, 5.072, 4.846], [0.926, 9.856, 1.041], [10.516, 2.262, 6.589], [4.488, 0.214, 5.777], [6.487, 6.996, 6.737], [6.483, 0.329, 2.723], [8.308, 6.511, 2.435], [8.498, 5.461, 8.809], [2.787, 7.674, 8.269], [0.102, 8.723, 8.149], [1.569, 2.912, 9.229], [5.784, 9.268, 7.896], [5.675, 3.875, 6.178], [3.984, 8.169, 5.521], [1.143, 7.915, 5.579], [3.824, 5.773, 6.672], [2.237, 9.946, 3.258], [3.952, 5.005, 3.638], [2.114, 7.725, 0.049], [6.213, 9.977, 10.761], [8.223, 3.756, 6.256], [0.016, 4.893, 10.266], [5.048, 7.29, 9.334], [0.656, 0.37, 9.293], [2.394, 2.318, 3.91], [7.261, 3.639, 3.378], [8.706, 2.786, 9.17], [7.065, 1.833, 0.723], [6.582, 1.321, 7.916], [6.838, 7.378, 0.353], [8.214, 4.477, 0.7], [5.888, 7.268, 3.525], [5.99, 4.515, 9.111], [2.313, 10.538, 7.202], [10.723, 10.626, 4.825], [9.614, 0.743, 2.182], [0.022, 5.334, 2.315], [2.967, 2.886, 6.826]], "Sn": [[8.865, 4.618, 2.679], [0.307, 6.65, 4.024], [7.792, 10.759, 1.223], [5.922, 2.333, 2.279], [0.045, 0.766, 0.391], [4.614, 7.609, 7.338], [10.256, 9.107, 6.099]], "Zn": [[9.428, 9.881, 8.959], [1.949, 6.483, 6.745], [9.624, 1.402, 4.284], [4.474, 6.558, 4.596], [5.381, 7.747, 1.788], [0.557, 6.484, 0.743], [6.368, 5.402, 0.131], [2.675, 0.931, 2.65]]}}, "structure_relaxed_by_dft": {"cubic_cell_side_angstrom": 10.754, "positions_angstrom": {"Al": [[6.375, 8.481, 9.671], [7.48, 8.674, 7.068], [4.54, 10.442, 0.441], [1.243, 4.602, 9.064], [3.991, 4.963, 1.873], [2.254, 8.752, 1.639], [8.458, 7.534, 1.044], [6.888, 3.077, 5.087], [3.453, 6.798, 10.009], [9.136, 4.291, 9.974]], "In": [[2.73, 9.777, 5.266], [2.991, 2.648, 0.014], [9.746, 6.994, 8.615], [10.294, 4.226, 5.877], [4.669, 0.425, 7.887], [10.544, 9.704, 2.889], [6.6, 2.521, 9.609], [8.559, 1.684, 7.267], [7.077, 5.123, 7.338], [7.797, 7.381, 4.337], [1.199, 3.623, 2.859], [1.413, 1.612, 7.589], [6.222, 0.059, 4.78], [1.897, 9.357, 9.072], [3.759, 3.394, 5.006], [4.177, 4.083, 7.997]], "O": [[1.368, 1.888, 1.282], [3.664, 10.413, 9.665], [7.277, 9.168, 5.337], [8.886, 10.3, 7.134], [8.973, 7.623, 6.601], [7.948, 8.434, 8.853], [4.297, 6.338, 0.851], [5.262, 3.911, 1.22], [4.427, 2.286, 9.266], [9.803, 8.228, 4.127], [2.521, 4.219, 1.327], [10.038, 3.182, 3.701], [4.185, 1.244, 1.321], [3.991, 9.13, 1.456], [8.552, 9.07, 1.892], [2.889, 5.2, 9.386], [5.364, 2.242, 4.202], [0.509, 5.384, 7.615], [9.288, 5.667, 4.612], [7.774, 1.474, 5.178], [1.354, 7.499, 2.508], [9.813, 7.411, 10.721], [9.002, 0.193, 10.413], [1.271, 5.061, 4.862], [0.883, 9.829, 1.063], [10.491, 2.256, 6.575], [4.458, 0.226, 5.799], [6.495, 7.0, 6.708], [6.45, 0.326, 2.722], [8.305, 6.51, 2.435], [8.491, 5.442, 8.805], [2.805, 7.657, 8.236], [0.107, 8.688, 8.134], [1.553, 2.895, 9.223], [5.801, 9.266, 7.882], [5.66, 3.862, 6.185], [4.013, 8.187, 5.491], [1.163, 7.902, 5.568], [3.838, 5.772, 6.633], [2.181, 9.919, 3.257], [3.926, 4.993, 3.619], [2.128, 7.77, 0.004], [6.203, 9.973, 10.739], [8.209, 3.75, 6.247], [0.024, 4.891, 10.261], [5.054, 7.287, 9.311], [0.649, 0.348, 9.284], [2.379, 2.304, 3.897], [7.245, 3.631, 3.384], [8.722, 2.767, 9.178], [7.058, 1.843, 0.737], [6.587, 1.326, 7.924], [6.832, 7.383, 0.356], [8.204, 4.458, 0.71], [5.896, 7.217, 3.52], [5.987, 4.521, 9.099], [2.23, 10.493, 7.17], [10.692, 10.632, 4.841], [9.573, 0.772, 2.181], [0.012, 5.315, 2.313], [2.939, 2.888, 6.82]], "Sn": [[8.847, 4.614, 2.687], [0.343, 6.636, 4.003], [7.769, 0.001, 1.232], [5.9, 2.34, 2.282], [0.025, 0.769, 0.383], [4.624, 7.612, 7.307], [10.268, 9.091, 6.1]], "Zn": [[9.435, 9.855, 8.961], [1.95, 6.452, 6.725], [9.583, 1.414, 4.305], [4.46, 6.539, 4.59], [5.376, 7.743, 1.796], [0.584, 6.479, 0.756], [6.353, 5.416, 0.12], [2.662, 0.914, 2.641]]}}, "run_times": ["r²SCAN response to a field in our DFT code, 4 runs (95 to 102 atoms): 24 to 28 s each on one H100."]}